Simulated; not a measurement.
{"formula": "Zr2CoNi9", "space_group": "P4/mmm", "property": "Bader charges", "method": {"name": "r²SCAN, with Bader's analysis of the density", "program": "our DFT code", "known_error": "In our tests on over 100 crystals, our DFT code's and VASP's mean charges of an element differed by 0.01 e in the median, and by about 0.3 e at most, in perchlorates, where our DFT code's match a calculation with all the electrons."}, "notes": ["Sites are numbered by element in the order of the structure's list, and are given only where an element's atoms differ by 0.05 e or more.", "A Bader charge is not an oxidation state: in a salt it's usually smaller, and in an alloy it also counts how the atoms share the space.", "Our own script averages the atoms' charges, and gives any maximum of the density on a bond between two like atoms of a non-metal or metalloid to those atoms.", "Electrons between the atoms, as in an electride, count as an atom's unless the density has a maximum there.", "The remaining notes are on the crystal's structure and ground state.", "r²SCAN puts the magnetic metals Cr, Fe and Co too low in energy beside many of their compounds, so one that has been made can seem unstable, most of all where that element is among its competing phases.", "r²SCAN can give a metal moments that are too large, or that the real one lacks, and can choose the wrong order."], "caution": "The crystal's structure or ground state is in some doubt; see the notes after the results.", "structure": {"cell": {"a": 3.667, "c": 10.822}, "sites": [["Zr", "2g", 0, 0, 0.3247], ["Co", "1a", 0, 0, 0], ["Ni", "1c", 0.5, 0.5, 0], ["Ni", "2e", 0, 0.5, 0.5], ["Ni", "2h", 0.5, 0.5, 0.3276], ["Ni", "4i", 0, 0.5, 0.1512]], "relaxed_in": "r²SCAN", "starting_structure": "a calculated one from the Alexandria database"}, "values": {"mean_charges_e": {"Zr": 1.57, "Co": 0.26, "Ni": -0.38}, "charges_of_unlike_sites_e": {"Ni1": -0.08, "Ni2": -0.5, "Ni3": -0.54, "Ni4": -0.31}, "mean_basin_volumes_Å3": {"Zr": 11.9, "Co": 10.7, "Ni": 12.3}}, "ground_state": {"method": "r²SCAN", "program": "our DFT code", "energy_above_hull_meV_per_atom": 71, "magnetic_order": "ferromagnetic", "kind_of_order_is_decided_in_this_method": false}, "notes_on_the_results": {"notes": ["The remaining notes are on the crystal's structure and ground state.", "The magnetic order is undecided, since the lowest states are too close to rank with confidence."]}, "run_times": {"this_property": ["Our DFT code, r²SCAN single point with Bader charges (12 atoms, 784 k-points, spin-polarised): 44 s on 16 vCPUs (Intel Xeon)."]}}